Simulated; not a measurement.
{"formula": "Ca3Mg2", "space_group": "Fdd2", "property": "relaxed structure and formation energy", "method": {"name": "r²SCAN", "program": "dft", "known_error": "On alloys and other crystals with few anions or none in our tests, it missed measured formation enthalpies by 0.05 eV per atom and volumes by 1.5% on average. Its competing phases and elements may have used any of our builds. Put on one zero, their energies agreed within 0.13 meV per atom in nine of ten, but about one magnetic run in fifty ended in another state."}, "notes": ["A learned potential took the relaxation's first steps, and DFT finished it. No distortion of lower symmetry was looked for, except any that an order of spins or orbitals brings, so the crystal may be unstable against one.", "The hull is built from a list of measured and predicted phases of these elements, in the same method. Most of those were relaxed by a learned potential and then loosely by DFT, which in a few left the potential's cell as it was.", "The states at the Fermi level are averaged over about 0.1 eV.", "A label such as Ca1 counts that element's sites, in the structure's order.", "The formation energy is relative to fcc Ca and hcp Mg."], "structure": {"cell": {"a": 12.097, "b": 17.352, "c": 6.515}, "sites": [["Ca", "8a", 0, 0, 0], ["Ca", "16b", 0.0363, 0.1048, 0.4985], ["Mg", "16b", 0.0196, 0.2029, 0.9657]], "relaxed_in": "r²SCAN", "before_relaxation": {"source": "a calculated one from the Alexandria database", "space_group": "Fdd2", "cell": {"a": 12.149, "b": 17.323, "c": 6.45}, "sites": [["Ca", "8a", 0, 0, 0], ["Ca", "16b", 0.0392, 0.1043, 0.4982], ["Mg", "16b", 0.0207, 0.2033, 0.9637]]}}, "values": {"formation_energy_eV_per_atom": 0.034, "energy_above_hull_meV_per_atom": 113, "cohesive_energy_eV_per_atom": 1.9, "band_gap_eV": 0.0, "states_at_fermi_level_per_eV_per_atom": 0.9, "unenhanced_sommerfeld_coefficient_mJ_per_K2_per_mol_of_atoms": 2.13, "density_g_per_cm3": 1.64, "volume_Å3_per_atom": 34.19, "magnetic_order": "none", "dimensions_of_bonding": 3, "is_polar": true, "nearest_neighbours_Å": {"Ca–Mg": 3.41}, "neighbours": {"Ca1": "6 Mg (2 at 3.44, 2 at 3.54 and 2 at 3.64 Å) and 6 Ca (2 at 3.75, 2 at 3.76 and 2 at 3.96 Å) [distorted anticuboctahedron]", "Ca2": "6 Mg at 3.41 to 3.87 Å and 6 Ca at 3.51 to 3.96 Å", "Mg": "9 Ca at 3.41 to 3.87 Å and 2 Mg at 3.68 Å"}, "lowest_mixture_of_other_formulas": [{"formula": "CaMg2", "space_group": "P6_3/mmc", "share_of_atoms": 0.6, "formation_energy_eV_per_atom": -0.131, "structure_is_from": "the Materials Project"}, {"formula": "Ca", "share_of_atoms": 0.4}], "energy_above_that_mixture_meV_per_atom": 113}, "notes_on_the_results": {"notes": ["Another structure of this formula, one from Alexandria in space group P4/mbm, lies 62 meV per atom below the crystal. That structure has a formation energy of −0.028 eV per atom and 35.0 Å³ per atom, and is listed with 10 atoms in its primitive cell. On its own mesh of k-points, that structure's gap is zero in r²SCAN.", "No lower state came from starting with parallel or opposed spins."]}, "run_times": {"relaxation_and_ground_state": ["The learned potential PET-MAD, first guess at the structure, which DFT may not use (10 atoms): 14 s on 4 vCPUs (AMD EPYC).", "r²SCAN single point, 6 runs (10 atoms): from 25 s (96 k-points, light settings) to 1.9 min (96 k-points, spin-polarised, light settings) on 4 vCPUs (Intel Xeon), summing to 5.2 min.", "r²SCAN single point, 5 runs (10 atoms, 96 k-points, spin-polarised, light settings): 17 to 38 s each on 16 vCPUs (Intel Xeon), summing to 2.3 min.", "r²SCAN relaxation (10 atoms, 108 k-points, 5 steps): 17 s on 16 vCPUs (Intel Xeon).", "r²SCAN single point with band energies (10 atoms, 144 k-points, bands at 143 k-points): 30 s on 16 vCPUs (Intel Xeon).", "Together these used 72 vCPU-minutes."]}}